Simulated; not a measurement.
{"formula": "AgAs2O6", "space_group": "C2/c", "property": "electric field gradients and quadrupole couplings", "method": {"name": "r²SCAN", "program": "dft", "known_error": "In our tests on 74 crystals, none a known magnet or with a U, 83 quadrupole couplings lay typically 10% from the measured ones, but small ones can be far off, and in four salts with nearly degenerate d orbitals Fe's Mössbauer splittings were mostly 1.6 to 3 times too large."}, "notes": ["The gradients are for atoms at rest. Vzz is the tensor's principal value of largest size. A coupling is the size of eQVzz/h, for the isotope's tabulated quadrupole moment Q (Stone, IAEA, INDC(NDS)-0833, 2021). A site's number counts its element's sites in the structure's order.", "The gradients are those of the magnetic state, whose order, uneven filling of the orbitals or slight distortion can give a site a gradient or an asymmetry that the structure's symmetry forbids. Where it makes a site's atoms differ, the largest is given. An NQR line leaves out the hyperfine field of that order, which would split it.", "The remaining notes are on the crystal's structure and ground state.", "r²SCAN can choose the wrong magnetic order, or give one to a crystal that really has none."], "caution": "Some of these results are doubtful; see the notes after them.", "values": {"sites": {"Ag": {"Vzz_1e21_V_per_m2": 16.2, "asymmetry": 0.23}, "As": {"Vzz_1e21_V_per_m2": -15.1, "asymmetry": 0.46, "Vzz_axis": "at 22° to its shortest bond (to O)", "isotope": "75As", "quadrupole_coupling_size_MHz": 114, "highest_NQR_line_MHz": 58.9}, "O1": {"Vzz_1e21_V_per_m2": 13.3, "asymmetry": 0.85, "isotope": "17O", "quadrupole_coupling_size_MHz": 8.24, "highest_NQR_line_MHz": 2.24}, "O2": {"Vzz_1e21_V_per_m2": 15.8, "asymmetry": 0.65, "isotope": "17O", "quadrupole_coupling_size_MHz": 9.8, "highest_NQR_line_MHz": 2.75}, "O3": {"Vzz_1e21_V_per_m2": 15.0, "asymmetry": 0.24, "isotope": "17O", "quadrupole_coupling_size_MHz": 9.29, "highest_NQR_line_MHz": 2.75}}}, "structure": {"cell": {"a": 11.279, "b": 9.095, "c": 5.293, "beta": 109.81}, "sites": [["Ag", "4e", 0, 0.1248, 0.25], ["As", "8f", 0.2298, 0.4015, 0.241], ["O", "8f", 0.113, 0.0833, 0.6537], ["O", "8f", 0.1625, 0.497, 0.4467], ["O", "8f", 0.1704, 0.2352, 0.1939]], "relaxed_in": "r²SCAN", "starting_structure": "a calculated one from the Alexandria database"}, "ground_state": {"method": "r²SCAN", "program": "dft", "energy_above_hull_meV_per_atom": 84, "magnetic_order": "antiferromagnetic"}, "notes_on_the_results": {"notes": ["By Löwdin's projections, As's p orbital along the axis of Vzz holds 0.65 electrons, and the two across it 0.65 each on average. These counts move charge from anions to cations, so they compare only between sites with like neighbours, and to about 0.03 electron. In our tests an imbalance of under 0.2 electron followed the gradient poorly.", "Where the asymmetry is near 1, Vzz's sign and axis say little.", "The remaining notes are on the crystal's structure and ground state.", "Started from a learned potential's guess instead, DFT relaxes the crystal into another form, with space group C2/c and 14.12 Å³ per atom, which is 9 meV per atom lower.", "The crystal lies 84 meV per atom above another structure of this formula, one from our own calculations in space group C2/c too but with its atoms arranged differently.", "Without a U, the gap in r²SCAN of a compound with moments on an open d shell can be several times too narrow."]}, "run_times": {"this_property": ["r²SCAN single point with electric field gradients (36 atoms, 192 k-points, spin-polarised): 57 s on 16 vCPUs (AMD EPYC).", "r²SCAN single point (36 atoms, 192 k-points, spin-polarised): 1.7 min on 16 vCPUs (AMD EPYC).", "Together these used 42 vCPU-minutes."]}}